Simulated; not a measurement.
{"formula": "HoPtAl", "space_group": "Pnma", "property": "plasma frequency and Fermi velocity", "method": {"name": "r²SCAN", "program": "Our DFT code and BoltzTraP2 26.3.1", "known_error": "In our tests on 28 metals, its plasma frequencies missed the measured ones by 13% in the median and were mostly too high, most of all in the magnets Fe and FeSn, at 1.7 and 2.6 times the measured."}, "notes": ["BoltzTraP2 interpolated the bands from 1001 irreducible k-points. The sums over the Fermi surface are at 300 K, without spin–orbit coupling. The plasma frequency is Drude's, unscreened. All electrons are taken to have one mean free path λ, which isn't calculated. Correlations that make electrons heavier are left out.", "The remaining notes are on the crystal's structure and ground state.", "Ho is calculated as trivalent, with its 4f electrons held in the core, so their moment and levels are left out. Its PAW file is pslibrary's, regenerated with an added f projector that was set by agreement with VASP.", "The ground state's values with spin–orbit coupling are our DFT code's without it, plus the changes that VASP finds in r²SCAN, since our DFT code can't add it with our PAW files that hold 4f electrons in the core."], "caution": "The crystal's structure or ground state is in some doubt; see the notes after the results.", "structure": {"cell": {"a": 6.84, "b": 4.39, "c": 7.7}, "sites": [["Ho", "4c", 0.0294, 0.25, 0.181], ["Pt", "4c", 0.2714, 0.25, 0.8828], ["Al", "4c", 0.144, 0.25, 0.5634]], "relaxed_in": "r²SCAN", "starting_structure": "a calculated one from the Materials Project"}, "values": {"plasma_frequency_eV": 3.64, "rms_fermi_velocity_1e5_m_per_s": 4.78, "resistivity_times_mean_free_path_1e-16_ohm_m2": 19.6, "lowest_plasma_frequency_eV": 2.88, "highest_plasma_frequency_eV": 3.97, "resistivity_times_mean_free_path_along_best_axis_1e-16_ohm_m2": 16.7, "resistivity_times_mean_free_path_along_worst_axis_1e-16_ohm_m2": 26.2}, "ground_state": {"method": "r²SCAN", "program": "our DFT code", "energy_above_hull_meV_per_atom": 0, "magnetic_order_without_4f_moments": "none"}, "notes_on_the_results": {"notes": ["The plasma frequency is 3.97 eV along b, 3.96 along a and 2.88 along c, with a root mean square of 3.64. On their own k-mesh, these sums have 0.43 states per eV and atom at the Fermi level.", "The resistivity times λ is 16.7 × 10⁻¹⁶ Ω m² along b, 18.2 along a and 26.2 along c, with a harmonic mean of 19.6.", "The remaining notes are on the crystal's structure and ground state.", "Learned potentials relaxed some other structures of this formula and put them higher, and DFT didn't calculate them, so one may still be lower."]}, "run_times": {"this_property": ["Our DFT code, r²SCAN single point with band energies, 7 runs (12 atoms, 210 k-points): from 9 s (bands at 69 k-points) to 30 s (bands at 1,001 k-points) on 16 vCPUs (AMD EPYC), summing to 2.2 min.", "BoltzTraP2, band interpolation and Boltzmann transport, 4 runs (12 atoms, 8 bands): from 5 s (69 irreducible k-points) to 15 s (1,001 irreducible k-points) on 4 vCPUs (AMD EPYC), summing to 36 s.", "Together these used 37 vCPU-minutes."]}}